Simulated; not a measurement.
{"formula": "NaBiO3", "space_group": "R-3", "property": "relaxed structure and ground state", "method": {"name": "PBE+D3", "program": "dft", "in_general": "The crystal is relaxed with density functional theory in a plane-wave PAW code, using PBE+D3, with spin. That is PBE, a GGA functional, with the D3(BJ) correction for dispersion forces. DFT starts from a learned potential's guess (PET-MAD or PET-OMat) where that lies near the starting structure, and from the starting structure too where the guess goes far. A few collinear magnetic orders are tried wherever a moment survives, and the relaxation keeps the starting symmetry unless such an order lowers it. All this is at 0 K, for perfectly ordered crystals, without zero-point energy, spin–orbit coupling or a Hubbard U."}, "structure": {"cell": {"a": 5.627, "c": 15.865}, "sites": [["Na", "6c", 0, 0, 0.1377], ["Bi", "6c", 0, 0, 0.3438], ["O", "18f", 0.0177, 0.3869, 0.9242]], "relaxed_in": "PBE+D3", "starting_structure": "a measured one from the Crystallography Open Database", "before_relaxation": {"space_group": "R-3", "cell": {"a": 5.567, "c": 15.989}, "sites": [["Na", "6c", 0, 0, 0.1446], ["Bi", "6c", 0, 0, 0.3428], ["O", "18f", 0.0174, 0.3888, 0.9256]]}}, "values": {"volume_Å3_per_atom": 14.5, "density_g_per_cm3": 6.41, "formation_energy_eV_per_atom": -1.226, "band_gap_eV": 1.23, "least_direct_gap_eV": 1.36, "magnetic_order": "none"}, "measured": ["Measured at an unlisted temperature: a = 5.567 Å and c = 15.989 Å (Kumada et al., Materials Research Bulletin 35, 2397, 2000; COD 1526788). The relaxed volume is 1.4% larger. In the measured cell, the relaxed fractional coordinates put every atom within 0.11 Å of its measured place."], "notes_on_the_results": {"notes": ["Relaxed NaBiO₃: space group R-3, 10 atoms in the primitive cell, 14.50 Å³ per atom, 6.41 g/cm³", "Neighbours: Na has 6 O (3 at 2.34 and 3 at 2.54 Å) [NaO₆ octahedron, angles 70 to 104°]. Bi has 6 O (3 at 2.11 and 3 at 2.17 Å) [BiO₆ octahedron, angles 81 to 98°]. O has 2 Bi at 2.11 and 2.17 Å and 2 Na at 2.34 and 2.54 Å. The shortest Bi–Bi distance is 3.27 Å, Na–Bi 3.27 Å and Na–Na 3.38 Å.", "Formation energy: −1.226 eV per atom, from bcc Na (space group Im-3m), rhombohedral Bi (space group R-3m) and O₂ molecules.", "Magnetism: no moments survive from a start with parallel spins.", "Band gap (PBE+D3): 1.23 eV, indirect, from a point near k = (0.53, −0.39, 0.33) to Γ. The least direct gap is 1.36 eV, at Γ. Here k is in the reciprocal axes of the conventional cell."]}, "run_times": {"this_calculation": ["PBE+D3 single point, 2 runs (10 atoms): 5 s (4×4×4 k-mesh, spin-polarised) and 8 s (320 k-points) on 4 vCPUs (Intel Xeon).", "PBE+D3 relaxation (10 atoms, 4×4×4 k-mesh, 6 steps): 6 s on 4 vCPUs (Intel Xeon).", "PBE+D3 single point with band energies, 2 runs (10 atoms, 4×4×4 k-mesh): 7 s (bands at 41 k-points) and 8 s (bands at 89 k-points) on 4 vCPUs (Intel Xeon).", "s-dftd3, D3 dispersion energies at several volumes (10 atoms): 1 s on 4 vCPUs (Intel Xeon).", "Together these used 2.3 vCPU-minutes."]}}